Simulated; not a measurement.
{"step": "Ru(CH2CHCH2)* + H* → Ru* + CH3CHCH2*", "face": "Ru(0001)", "about": "Part of a network of reactions for the thermal atomic layer deposition of Ru on itself. The slab was cut from the crystal at rev-vdW-DF2's lattice (a = 2.711, c = 4.276 Å), and is 6.4 Å thick, with its lowest 50% of atoms held. In rev-vdW-DF2's tests of this slab with Cl, CO and an adatom, a finer k-mesh than the energies' moved an energy of adsorption by up to 0.01 eV (0.5%), a wider cell (where the site was the same) by 0.01 eV (0.6%), and more held layers by 0.07 eV (3.3%), where the percentages are of those energies' mean size.", "method": "Plane-wave PAW DFT in our DFT code. rev-vdW-DF2 made the structures and vibrations, from starts that learned potentials proposed, and r²SCAN+rVV10, optB88-vdW and RPBE are single points on those structures. optB88-vdW is close kin to rev-vdW-DF2, so their agreement shows little, and RPBE has no dispersion, so it binds large fragments too weakly. A star marks what is adsorbed. Each fragment is alone in its cell on a clean face, where a film that grows is crowded and rough. Energies are electronic, with no zero-point energy unless they say so. The slab is Ru64, with its lowest 32 atoms held, in a cell of 1.02 nm² by 25 Å, with a dipole correction. Its k-mesh is 2×2 shifted for structures and 3×3 shifted for energies, which are extrapolated from a Gaussian smearing of 0.2 eV. Each energy had a search for lower electronic states. rev-vdW-DF2's also tested for a magnet, and the other methods have spin only where it found one. Wavenumbers are with the slab held still, so by the reduced mass the stretch of a bond to one of its atoms is too low, by up to about half where that atom is much the lighter. Reactants and products are each at their lowest found, and apart, from runs that aren't among those timed here. Atoms count as bonded within 1.22 times the sum of their covalent radii plus 0.1 Å, and hollows of different stacking aren't told apart.", "search": "The learned potential PET-MAD began 32 scans, and refined the lowest, which it also tried at 24 other places. Another learned potential climbed from 32 copies of the lowest tops. DFT tried 2 of the lowest paths, and a lower one may exist. Moves between sites and conformers are taken to be faster than the step. One calculator jumped between all these structures, which is the likely cause of any warning on its trajectory's energy.", "known_errors": ["Against 15 barriers of small molecules on Ru, Rh, Ir and NiAl, derived from measurements (three are those of functionals that match molecular beams, one of them RPBE), the mean absolute error was 0.41 eV (46% of the mean size) in rev-vdW-DF2, 0.50 (55%) in r²SCAN+rVV10, 0.35 (39%) in optB88-vdW and 0.16 (18%) in RPBE. On average rev-vdW-DF2 put the 7 from the gas 0.56 eV (77%) too low, the 5 splittings on the surface 0.29 eV (31%) too low and the 3 recombinations 0.28 eV (22%) too high. In rev-vdW-DF2, 29 differences between them of over 0.2 eV (0.87 on average) were 58% off, and 86% had the right sign. So rev-vdW-DF2 missed our pass mark (0.2 eV and 25%, with differences under 50% off and 85% right in sign). RPBE met it. Trends between faces are barely tested. No measured case had a halogen, a precursor or a large ligand, or was on Mo or a silicide.", "In all 26 whole reactions that were checked against tabulated enthalpies (of metal halides, carbonyls and RuO₄), all four methods put the way from the gaseous precursor to the film too far uphill, by a mean 1.6 to 1.9 eV a molecule (47% to 57% of the mean size). Their spread doesn't show this error, and how it's shared among the steps is unknown.", "A random 162 steps were searched again on PET-MAD alone, about three times as hard and from another seed. In rev-vdW-DF2 its top was over 0.1 eV lower (about 14% of a typical barrier) in 24, and that much higher in 11. Only 10 of the lower ones were converged saddles that lead to the products, and those were at most 0.5 eV lower.", "As a test of the program alone, VASP made r²SCAN+rVV10 single points on the same structures for 1099 steps of smaller fragments without spin. Its barriers differed from our DFT code's by a mean 0.004 eV (0.6% of their mean size), and by at most 0.03."], "outcome": "The top is a saddle that was converged on DFT's forces, with a negative curvature along its mode. DFT relaxations from its two sides gave the structures before and after it. Those could stop at 0.05 eV/Å, so either may be a shelf and no true minimum. It's the highest point of a path of several stages, not all of which DFT followed.", "top_above_the_reactants_eV": {"rev-vdW-DF2": 1.12, "r²SCAN+rVV10": 1.15, "optB88-vdW": 1.15, "RPBE": 1.53, "range": "0.41 eV, 33% of their mean size (0.03 eV without RPBE)"}, "reaction_energy_eV": {"rev-vdW-DF2": 0.31, "r²SCAN+rVV10": 0.31, "optB88-vdW": 0.36, "RPBE": 0.64, "range": "0.33 eV, 81% of their mean size (0.05 eV without RPBE)", "signs": "agree"}, "rates": {"about": "By transition-state theory, at kT/h over the highest in free energy of the top and the two sides, with no tunnelling, diffusion or count of equivalent paths. Where two fragments meet, a constant is per site, and is to be multiplied by both coverages. The adsorbate's atoms vibrate harmonically on a rigid slab, with imaginary modes and those under 50 cm⁻¹ raised to that, which understates the entropy of what is loosely bound.", "°C": [200, 300, 400], "forward": {"rev-vdW-DF2_zero_point_change_to_the_top_eV": 0.03, "rev-vdW-DF2_prefactor_over_the_top_at_300_°C_per_s": "1.4e+12", "log10_rate_constant_per_s": {"rev-vdW-DF2": [-0.2, 2.0, 3.5], "r²SCAN+rVV10": [-0.5, 1.7, 3.2], "optB88-vdW": [-0.5, 1.7, 3.3], "RPBE": [-4.5, -1.6, 0.4], "range": [4.3, 3.6, 3.1], "range_without_RPBE": [0.3, 0.3, 0.3]}}, "backward": {"rev-vdW-DF2_zero_point_change_to_the_top_eV": -0.02, "rev-vdW-DF2_prefactor_over_the_top_at_300_°C_per_s": "4.6e+12", "log10_rate_constant_per_s": {"rev-vdW-DF2": [4.2, 5.7, 6.7], "r²SCAN+rVV10": [3.9, 5.5, 6.6], "optB88-vdW": [4.4, 5.9, 6.9], "RPBE": [3.4, 5.1, 6.2], "range": [1.0, 0.8, 0.7], "range_without_RPBE": [0.5, 0.4, 0.3]}}}, "in_rev-vdW-DF2": {"apart": {"Ru(CH2CHCH2)*": "Ru to 3 Ru", "H*": "H to 3 Ru", "Ru*": "Ru to 3 Ru", "CH3CHCH2*": "C to 3 Ru; H to 1 Ru; C to 1 Ru"}, "along_the_path": {"before": {"eV_against_the_top_on_the_structures_mesh": -0.18, "parting_Ru1–C2_Å": 2.06, "forming_C7–H10_Å": 1.14, "bonded": "Ru to 3 Ru; C to 1 Ru"}, "top": {"eV_against_the_top_on_the_structures_mesh": 0.0, "parting_Ru1–C2_Å": 2.8, "forming_C7–H10_Å": 1.12, "bonded": "Ru to 3 Ru; C to 1 Ru; C to 2 Ru; H to 1 Ru"}, "after": {"eV_against_the_top_on_the_structures_mesh": -0.13, "parting_Ru1–C2_Å": 3.31, "forming_C7–H10_Å": 1.1, "bonded": "Ru to 3 Ru; C to 2 Ru (×2); H to 1 Ru (×2)"}}, "at_the_top": {"bonds_to_the_slab_Å": {"Ru1–Ru(s)": [2.32, 2.35, 2.57], "C2–Ru(s)": [2.17], "C5–Ru(s)": [2.22, 2.37], "H6–Ru(s)": [1.96]}, "own_bonds_Å": {"C2–C5": 1.44, "C5–H6": 1.15, "C5–C7": 1.51}, "bader_charge_e": -0.27, "bader_charges_e": {"Ru1": -0.01, "C2": -0.16, "C5": -0.18, "C7": 0.01}, "work_function_eV": {"clean": 5.3, "with_it": 4.24}, "d_band_centre_of_the_bonded_atoms_when_clean_eV": -1.46, "largest_move_of_a_slab_atom_Å": 0.29, "wavenumbers_cm-1": "90i 90 101 117 129 184 207 222 330 390 417 651 854 859 898 974 1030 1074 1200 1268 1350 1359 1398 1429 2396 2742 2856 2900 2918 2951", "structure_Å": "Ru1 0.00 0.00 1.79; C2 0.39 2.73 2.28; H3 1.17 3.51 2.33; H4 0.59 1.96 3.05; C5 -0.97 3.09 2.01; H6 -1.11 4.23 1.96; C7 -2.10 2.42 2.78; H8 -2.37 3.04 3.65; H9 -1.80 1.42 3.13; H10 -3.04 2.30 2.20; Ru(s) -1.52 -0.46 0.06; Ru(s) 1.45 -0.47 0.03; Ru(s) -0.05 2.07 0.27; Ru(s) -1.41 4.33 0.03"}}, "run_times": ["a search for a fragment's poses with the learned potential PET-MAD (73 atoms): 487 s on 16 vCPUs (AMD EPYC).", "a search for a step's saddles with the learned potential PET-MAD (74 atoms): 2,481 s on 16 vCPUs (AMD EPYC).", "rev-vdW-DF2 search for a saddle and its ends in our DFT code, with the learned potential PET-MAD choosing the steps (74 atoms): 1,327 s on 16 vCPUs (Intel Xeon).", "rev-vdW-DF2 relaxation of a slab in our DFT code (64 atoms): 29 s on 16 vCPUs (AMD EPYC).", "rev-vdW-DF2 single point on a slab in our DFT code, with a search for lower electronic states, 3 runs (64 to 74 atoms): 18 to 319 s each on 16 vCPUs (AMD EPYC).", "r²SCAN+rVV10 single point on a slab in our DFT code, with a search for lower electronic states, 2 runs (64 to 74 atoms): 115 to 146 s each on 16 vCPUs (AMD EPYC).", "optB88-vdW single point on a slab in our DFT code, with a search for lower electronic states, 2 runs (64 to 74 atoms): 35 to 67 s each on 16 vCPUs (AMD EPYC).", "RPBE single point on a slab in our DFT code, with a search for lower electronic states, 2 runs (64 to 74 atoms): 31 to 71 s each on 16 vCPUs (AMD EPYC, Intel Xeon).", "searches for saddles and their ends with a learned potential, and not DFT (74 atoms): 17 s on one shared H100.", "rev-vdW-DF2 force constants of an adsorbate by finite differences in our DFT code, 2 runs (74 atoms): 486 to 858 s each on 16 vCPUs (AMD EPYC, Intel Xeon)."]}